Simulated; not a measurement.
{"formula": "Ti2Ni2GaSb", "space_group": "I-42d", "property": "point defect", "of": {"defect": "Ti vacancy"}, "method": {"name": "HSE06 supercell at one k-point, with the atoms held where r²SCAN left them after a search in PBEsol, and corrected for its size", "program": "VASP 6.6.1, with our DFT code for the band gap and the permittivities, and pydefect 0.10.1 for the correction"}, "notes": ["Charges from +4 to −4 were calculated, in a supercell of 60 atoms whose images lie 10.8 Å apart. There, at one mean-value k-point, away from Γ, VASP relaxed 24 defect structures with PBEsol, and then, with r²SCAN, the best at each charge that the defect held. A relaxation stops, often at its first step in the second functional, once it is predicted to gain under 4 meV more in the first or 8 meV in the second, and that gain is counted. One that runs out of steps may have up to 50 meV left. The size correction (after Kumagai and Oba) uses a static permittivity of 28 to 29 by axis.", "The remaining notes are on the crystal's structure and ground state.", "In an intermetallic compound, boride, carbide or silicide of a transition metal, the gap in r²SCAN can be too wide as well as too narrow."], "caution": "Some of these results are doubtful; see the notes after them.", "structure": {"cell": {"a": 5.783, "c": 11.537}, "sites": [["Ti", "8c", 0, 0, 0.2422], ["Ni", "8d", 0.2453, 0.25, 0.125], ["Ga", "4a", 0, 0, 0], ["Sb", "4b", 0, 0, 0.5]], "relaxed_in": "r²SCAN", "starting_structure": "a calculated one from the Open Quantum Materials Database"}, "values": {}, "ground_state": {"method": "r²SCAN", "program": "our DFT code", "energy_above_hull_meV_per_atom": 0, "magnetic_order": "none"}, "notes_on_the_results": {"notes": ["VASP then ran HSE06 on eight of the defect's structures and on the perfect cell, with the atoms held. Those are the states that were stable in r²SCAN or might become so, and the hybrid hasn't tested any other charge. The valence-band top is the perfect cell's highest level, moved by r²SCAN's step from its k-point to the true top, and the gap of 0.7 eV is HSE06's by our DFT code. These values leave out spin–orbit coupling, which hardly changes the ground state's gap.", "Its levels in HSE06 aren't settled, since not every run finished soundly.", "Counting from the valence-band top, the study from r²SCAN's energies, in the same gap, has (+2/0) at 0.28 eV; (0/−1) at 0.39 eV; (−1/−2) at 0.54 eV; (−2/−3) at 0.61 eV. Not all of that study's levels are settled.", "These further numbers aren't settled. By HSE06's own states, at +2, +1, 0, −1, −2, −3 and −4, (+2/+1) lies 0.22 eV above the valence-band top, (+1/0) lies 0.28 eV above the valence-band top, (0/−1) lies 0.35 eV below the conduction-band bottom, (−1/−2) lies 0.15 eV below the conduction-band bottom, (−2/−3) lies 0.11 eV below the conduction-band bottom and (−3/−4) lies 0.03 eV below the conduction-band bottom."], "on_the_method": {"known_error": "This sort of defect wasn't checked systematically, but donors' levels deeper than 0.1 eV were 0.3 eV from measured ones on average, and anion vacancies' 0.5 eV."}}, "run_times": {"this_property": ["Our DFT code, r²SCAN single point (12 atoms, 75 k-points): 10 s on 4 vCPUs (AMD EPYC).", "Our DFT code, HSE06 single point with band energies (12 atoms, 75 k-points, bands at 2 k-points): 1.9 min on 16 vCPUs (AMD EPYC).", "Our DFT code, r²SCAN single point with band energies (12 atoms, 5×5×5 k-mesh, bands at 4 k-points): 13 s on 4 vCPUs (AMD EPYC).", "Our DFT code, r²SCAN DFPT Γ-point phonons, permittivity and Born charges with their ground state (12 atoms, 200 k-points, further k-points of its own for the field's response): 89 s on 16 vCPUs (AMD EPYC).", "pydefect, finite-size charge corrections, 38 runs: 2 to 3 s each on 4 vCPUs (AMD EPYC), summing to 86 s.", "Its runs, timed or not, include those on the perfect crystal, and the semilocal search for the defect's structures."]}}